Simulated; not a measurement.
{"formula": "Ba3Zr2O7", "space_group": "I4/mmm", "property": "point defect", "of": {"defect": "Al on Zr's site"}, "method": {"name": "HSE06 supercell at one k-point, with the atoms held where r²SCAN left them after a search in PBEsol, and corrected for its size", "program": "VASP 6.6.1, with our DFT code for the band gap and the permittivities, and pydefect 0.10.1 for the correction", "known_error": "Only two deep acceptors' levels were checked, which were 0.06 and 0.13 eV deeper than measured; it binds localised holes less deeply than our study in r²SCAN, by up to 2 eV in the widest gaps."}, "notes": ["Charges from +3 to −1 were calculated, in a supercell of 108 atoms whose images lie 12.6 Å apart. There, at one mean-value k-point, away from Γ, VASP relaxed 16 defect structures with PBEsol, and then, with r²SCAN, the best at each charge that the defect held. A relaxation stops, often at its first step in the second functional, once it is predicted to gain under 4 meV more in the first or 8 meV in the second, and that gain is counted. One that runs out of steps may have up to 50 meV left. The size correction (after Kumagai and Oba) uses a static permittivity of 24 to 45 by axis.", "This Al has no valence electron left to give once the defect's charge is −1, so at +1 the further holes are on the host's atoms. Only the nearest neighbours are listed, so longer bonds may be left out.", "The remaining notes are on the crystal's structure and ground state.", "The gap in r²SCAN is typically 20 to 30% too narrow, by our tests."], "caution": "Some of these results are doubtful; see the notes after them.", "values": {"host_band_gap_eV": 4.68, "stable_charges": [1, -1], "transition_levels": [{"charges": "+1/-1", "above_valence_band_eV": 1.05, "below_conduction_band_eV": 3.63}]}, "structure": {"cell": {"a": 4.204, "c": 21.853}, "sites": [["Ba", "2a", 0, 0, 0], ["Ba", "4e", 0, 0, 0.186], ["Zr", "4e", 0, 0, 0.4027], ["O", "2b", 0, 0, 0.5], ["O", "4e", 0, 0, 0.307], ["O", "8g", 0, 0.5, 0.0962]], "relaxed_in": "r²SCAN", "starting_structure": "a calculated one from the Materials Project"}, "ground_state": {"method": "r²SCAN", "program": "our DFT code", "energy_above_hull_meV_per_atom": 0, "magnetic_order": "none"}, "notes_on_the_results": {"notes": ["VASP then ran HSE06 on four of the defect's structures and on the perfect cell, with the atoms held. Those are the states that were stable in r²SCAN or might become so, and the hybrid hasn't tested any other charge. The valence-band top is the perfect cell's highest level, moved by r²SCAN's step from its k-point to the true top, and the gap of 4.7 eV is HSE06's by our DFT code.", "As the Fermi level rises through the gap, the defect's charge goes from +1 to −1. (+1/−1) lies 1.05 eV above the valence-band top and 3.63 eV below the conduction-band bottom. It takes more than one electron at once (negative U), and there the charge 0 lies 0.16 eV higher.", "Counting from the valence-band top, the study from r²SCAN's energies, in the same gap, has (+1/0) unsettled at 0.74 eV; (0/−1) at 1.16 eV. That study's energy at a charge of 0 isn't plain r²SCAN's, whose self-interaction tends to spread a carrier. The trapped hole's energy is taken from its orbital, as calculated in the same structure without that carrier.", "At a charge of −1, it has 6 O at 1.97 to 2.04 Å, where Zr had 6 O at 2.09 to 2.13 Å. At a charge of +1, it has 6 O at 1.82 to 2.04 Å, where Zr had 6 O at 2.09 to 2.13 Å, and lies 0.3 Å off the site, and one O atom has moved 0.8 Å off its site, and two O have formed a bond of 1.54 Å.", "With self-interaction taken out, the study in r²SCAN traps a hole 1.16 eV from the valence-band top, at a charge of 0. Methods can differ by half an eV or more on such a carrier, even on one structure.", "In r²SCAN another spin lay about as low at a charge of +1. The hybrid wasn't run with that spin, so such a charge may be more stable than it seems here.", "HSE06 often makes so wide a gap too narrow, by a few tenths of an eV or, in the widest, by over 2 eV, so levels may lie further from one edge or both than is given, and one just inside the true gap may be missed."]}, "run_times": {"this_property": ["Our DFT code, r²SCAN single point (12 atoms, 64 k-points): 7 s on 4 vCPUs (Intel Xeon 6975P-C).", "Our DFT code, HSE06 single point with band energies (12 atoms, 25 k-points, bands at 5 k-points): 49 s on 16 vCPUs (AMD EPYC).", "Our DFT code, r²SCAN single point with band energies (12 atoms, 147 k-points, bands at 4 k-points): 11 s on 4 vCPUs (AMD EPYC).", "Our DFT code, r²SCAN DFPT Γ-point phonons, permittivity and Born charges with their ground state (12 atoms, 64 k-points, further k-points of its own for the field's response): 58 s on 4 vCPUs (AMD EPYC).", "pydefect, finite-size charge corrections, 28 runs: 2 to 5 s each on 4 vCPUs, summing to 86 s.", "Its runs, timed or not, include those on the perfect crystal, and the semilocal search for the defect's structures."]}}